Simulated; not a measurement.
{"formula": "Ni2IrSn4", "space_group": "C2/m", "property": "relaxed structure and formation energy", "method": {"name": "r²SCAN", "program": "dft", "known_error": "On alloys and other crystals with few anions or none in our tests, it missed measured formation enthalpies by 0.05 eV per atom and volumes by 1.5% on average. Its competing phases and elements may have used any of our builds. Put on one zero, their energies agreed within 0.13 meV per atom in nine of ten, but about one magnetic run in fifty ended in another state."}, "notes": ["A learned potential took the relaxation's first steps, and DFT finished it. No distortion of lower symmetry was looked for, except any that an order of spins or orbitals brings, so the crystal may be unstable against one.", "The values with spin–orbit coupling rest on a further run, with no atom moved. All the others leave it out.", "The hull is built from a list of measured and predicted phases of these elements, in the same method. Most of those were relaxed by a learned potential and then loosely by DFT, which in a few left the potential's cell as it was.", "In our tests the cohesive energies of 22 transition metals missed by 0.4 eV per atom on average, and a compound carries its elements' errors in proportion.", "The states at the Fermi level are averaged over about 0.1 eV.", "A label such as Sn1 counts that element's sites, in the structure's order.", "The formation energy is relative to ferromagnetic fcc Ni, fcc Ir and grey Sn.", "Our list of phases has no other structure of this formula, so none was compared.", "r²SCAN puts grey tin, the reference for Sn, about 0.1 eV per atom too far below white tin, the metal (against the real difference in Mehl et al., arXiv:2010.07168). So a metal's formation energy can be about 0.1 eV too high for each Sn atom, as our fit to measured intermetallics also finds, with a wide scatter. That changes its energy above the hull only where elemental Sn is a competing phase."], "values": {"formation_energy_eV_per_atom": -0.204, "energy_above_hull_meV_per_atom": 44, "cohesive_energy_eV_per_atom": 4.41, "band_gap_eV": 0.0, "states_at_fermi_level_per_eV_per_atom": 0.46, "unenhanced_sommerfeld_coefficient_mJ_per_K2_per_mol_of_atoms": 1.07, "density_g_per_cm3": 10.02, "volume_Å3_per_atom": 18.57, "magnetic_order": "none", "formation_energy_with_spin_orbit_eV_per_atom": -0.195, "band_gap_with_spin_orbit_eV": 0.0, "states_at_fermi_level_with_spin_orbit_per_eV_per_atom": 0.47, "dimensions_of_bonding": 3, "is_polar": false, "nearest_neighbours_Å": {"Ir–Sn": 2.62, "Ni–Sn": 2.65}, "neighbours": {"Ni": "7 Sn (2 at 2.65, 1 at 2.69 and 4 at 2.71 Å), 2 Ni at 2.66 Å and 1 Ir at 2.84 Å", "Ir": "6 Sn (2 at 2.62 and 4 at 2.68 Å) and 2 Ni at 2.84 Å", "Sn1": "1 Ir at 2.62 Å, 4 Ni (2 at 2.65, 1 at 2.69 and 1 at 2.71 Å) and 5 Sn (2 at 3.10, 2 at 3.28 and 1 at 3.36 Å)", "Sn2": "2 Ir at 2.68 Å, 3 Ni at 2.71 Å and 5 Sn at 2.96 to 3.45 Å"}, "lowest_mixture_of_other_formulas": [{"formula": "NiSn", "space_group": "P6_3/mmc", "share_of_atoms": 0.571, "formation_energy_eV_per_atom": -0.21}, {"formula": "IrSn2", "space_group": "Fm-3m", "share_of_atoms": 0.429, "formation_energy_eV_per_atom": -0.298, "structure_is_from": "the Materials Project"}], "energy_above_that_mixture_meV_per_atom": 44}, "structure": {"cell": {"a": 12.42, "b": 4.092, "c": 5.299, "beta": 105.16}, "sites": [["Ni", "4i", 0.2195, 0, 0.3372], ["Ir", "2a", 0, 0, 0], ["Sn", "4i", 0.1758, 0, 0.8127], ["Sn", "4i", 0.4251, 0, 0.6764]], "relaxed_in": "r²SCAN", "before_relaxation": {"source": "a calculated one from the Alexandria database", "space_group": "C2/m", "cell": {"a": 12.516, "b": 4.133, "c": 5.375, "beta": 105.21}, "sites": [["Ni", "4i", 0.2194, 0, 0.3372], ["Ir", "2a", 0, 0, 0], ["Sn", "4i", 0.1753, 0, 0.8112], ["Sn", "4i", 0.4259, 0, 0.6773]]}}, "notes_on_the_results": {"notes": ["The relaxed crystal is itself among the listed phases, one from Alexandria.", "No lower state came from starting with parallel or opposed spins."]}, "run_times": {"relaxation_and_ground_state": ["The learned potential PET-OMat, first guess at the structure, which DFT may not use (7 atoms): 12 s on 4 vCPUs (AMD EPYC).", "r²SCAN single point, 7 runs (7 atoms): from 11 s (72 k-points, spin-polarised) to 30 s (240 k-points, spin-polarised, light settings) on 4 vCPUs (AMD EPYC), summing to 2.1 min.", "r²SCAN single point, 5 runs: from 10 s (7 atoms, 768 k-points) to 22 s (14 atoms, 144 k-points, spin-polarised, light settings) on 16 vCPUs (AMD EPYC), summing to 75 s.", "r²SCAN relaxation (7 atoms, 315 k-points, 5 steps): 10 s on 16 vCPUs (AMD EPYC).", "r²SCAN single point with band energies (7 atoms, 384 k-points, bands at 488 k-points): 19 s on 16 vCPUs (AMD EPYC).", "r²SCAN single point with density of states (7 atoms, 162 k-points, 1,296-point k-mesh for the density of states): 9 s on 16 vCPUs (AMD EPYC).", "r²SCAN+SOC single point with density of states (7 atoms, 162 k-points, 1,296-point k-mesh for the density of states): 32 s on 16 vCPUs (AMD EPYC).", "Together these used 48 vCPU-minutes."]}}